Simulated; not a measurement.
{"material": "MoAl₅ on diamond(111)", "family": "contacts to diamond", "design": {"semiconductor": "diamond", "face": "(111)", "contact": "MoAl5", "termination": null}, "name": "MoAl₅ on diamond(111)", "semiconductor": "diamond", "semiconductor_face": "(111)", "contact": "MoAl5", "contact_structure": "relaxed from COD 1522874", "contact_space_group": "P6_322", "spin": "none, so any magnetic order is left out", "terminating_element": null, "segregated_element": null, "method": "Periodic cells of alternating semiconductor and contact, each with two interfaces and its own orientation of the contact, which takes the strain. The learned potential PET-MAD chose each cell's endings and arrangement. Our DFT code then relaxed all but the semiconductor's middle in r²SCAN (PAW, 480 eV). A barrier joins r²SCAN's Fermi level to the bulk's HSE06 band edges through the electrostatic potential in that middle, with spin–orbit coupling in the valence edge. It and the interface energy are means of the cell's two interfaces. The interface energy is against the bulk semiconductor and the strained contact, whose strain energy is the learned potential's, at the chemical potentials given, which are in the middle of any range that is left free, and against the pure element for any added atoms. That with no reservoir has each cell at the potentials that favour it least, of those that the two crystals allow. A relaxation has settled once its forces are under 0.12 eV/Å and the next step promises under 0.03 eV, or once they are under 0.35 eV/Å and two steps have gained under 0.03 eV.", "check_against_measurements": {"summary": "This method failed its comparison with measurements on such contacts. Against published hole barriers of 38 contacts on bare or terminated diamond, it was 0.62 eV off (root mean square), and 0.31 eV too high on average. The difference between two contacts or terminations was 0.66 eV off, which ties with the 0.67 eV of predicting none. Compounds and interface energies are unchecked. That comparison came before terminated faces were made to keep their order, and a rerun of most of those cases was no better. The calculated gap is 5.30 eV, against a measured 5.47 (as quoted by Baumann and Nemanich, Journal of Applied Physics 83, 2072, 1998). So these values are this method's, and aren't known to be a real contact's.", "properties": {}}, "notes": ["with one cell, the barrier is that of the arrangement found, and another search could give a different one", "every interface is clean and at 0 K; the search lets the outer 3 to 4 Å of each crystal mix, which for a reactive metal can take up most or all of the contact, as that may be only 11 Å thick", "the search is short and can miss the lowest arrangement, and the barriers have no image lowering or band bending", "the k-mesh is shifted to leave out the zone's centre, so states at a band's very edge aren't sampled; a negative barrier means that the Fermi level lies in the band, and its size is rough", "VASP supplied the band edges' small steps from the k-mesh to the true extrema, and the spin–orbit shift"], "electron_barrier_eV": 4.35, "hole_barrier_eV": 0.95, "hse06_band_gap_eV": 5.3, "interface_energy_J_per_m2": 2.67, "interface_energy_with_no_reservoir_J_per_m2": 2.85, "values_are": "means over the cells", "cells_without_a_result": 0, "barrier_standard_error_eV": 0.14, "barrier_standard_error_is": "from the 0.14 eV by which such a contact's cells usually scatter", "chemical_potentials_against_the_elements_eV": {"C": 0.0, "Mo": -0.8, "Al": -0.16}, "cells": [{"contact_face": "(0001)", "contact_strains_percent": [3.3, 3.3], "area_angstrom2": 22.0, "formula": "C80Al17Mo4", "electron_barrier_eV": 4.35, "hole_barrier_eV": 0.95, "interface_energy_J_per_m2": 2.67, "k_mesh": [6, 6, 1], "largest_force_eV_per_angstrom": 0.287, "relaxation_settled": true, "thickest_mixed_layer_angstrom": 0.0, "contact_atoms": 21, "contact_atoms_over_3.6_angstrom_from_the_semiconductors": 15, "structure_from_the_learned_potential": {"lattice_angstrom": [[5.035, 0.0, 0.0], [-2.518, 4.361, 0.0], [1.254, -2.182, 35.843]], "species": ["Al", "Al", "Al", "Al", "Mo", "Al", "C", "C", "C", "C", "C", "C", "C", "C", "C", "C", "C", "C", "C", "C", "C", "C", "C", "C", "C", "C", "C", "C", "C", "C", "C", "C", "C", "C", "C", "C", "C", "C", "C", "C", "C", "C", "C", "C", "C", "C", "C", "C", "C", "C", "C", "C", "C", "C", "C", "C", "C", "C", "C", "C", "C", "C", "C", "C", "C", "C", "C", "C", "C", "C", "C", "C", "C", "C", "C", "C", "C", "C", "C", "C", "C", "C", "C", "C", "C", "C", "Al", "Mo", "Al", "Al", "Al", "Al", "Al", "Al", "Mo", "Al", "Al", "Al", "Al", "Al", "Mo"], "cartesian_positions_angstrom": [[-0.823, 1.468, -14.615], [-0.839, 4.35, -14.612], [1.667, 2.922, -14.612], [2.516, 4.366, -12.511], [-0.0, 2.909, -12.437], [2.519, 1.459, -12.391], [-0.003, 4.356, -10.55], [1.255, 2.178, -10.553], [3.778, 2.175, -10.549], [2.518, 4.36, -10.525], [-0.001, 2.904, -10.056], [2.516, 2.911, -10.044], [1.254, 0.721, -10.046], [3.78, 0.717, -10.042], [2.516, 2.893, -8.474], [3.772, 0.723, -8.475], [1.263, 0.727, -8.475], [0.003, 2.898, -8.474], [1.258, 3.627, -7.968], [-1.257, 3.626, -7.98], [-0.003, 1.447, -7.971], [2.518, 1.446, -7.962], [1.261, 3.63, -6.414], [-1.253, 3.635, -6.429], [2.519, 1.45, -6.42], [0.008, 1.451, -6.422], [1.264, 2.176, -5.905], [-2.513, 4.359, -5.906], [2.52, -0.002, -5.908], [-1.254, 2.178, -5.916], [1.255, 2.175, -4.367], [5.03, 0.001, -4.364], [2.512, -0.005, -4.37], [-1.263, 2.175, -4.374], [1.256, 0.724, -3.854], [-0.004, 2.9, -3.858], [3.768, 0.723, -3.854], [2.514, 2.903, -3.861], [1.259, 0.727, -2.313], [0.0, 2.907, -2.313], [3.777, 0.727, -2.313], [2.518, 2.907, -2.313], [2.518, 1.454, -1.799], [1.259, 3.634, -1.799], [0.0, 1.454, -1.799], [-1.259, 3.634, -1.799], [2.518, 1.454, -0.257], [1.259, 3.634, -0.257], [0.0, 1.454, -0.257], [-1.259, 3.634, -0.257], [-1.259, 2.18, 0.257], [-2.518, 4.361, 0.257], [1.259, 2.18, 0.257], [0.0, 4.361, 0.257], [-1.259, 2.18, 1.799], [-2.518, 4.361, 1.799], [1.259, 2.18, 1.799], [0.0, 4.361, 1.799], [0.0, 2.907, 2.313], [1.259, 0.727, 2.313], [2.518, 2.907, 2.313], [3.777, 0.727, 2.313], [0.0, 2.907, 3.856], [1.259, 0.728, 3.862], [2.518, 2.908, 3.856], [3.779, 0.728, 3.857], [-1.259, 3.631, 4.374], [-0.002, 1.456, 4.373], [1.259, 3.635, 4.366], [2.523, 1.455, 4.372], [1.259, 3.633, 5.906], [0.002, 1.456, 5.92], [-1.259, 3.634, 5.918], [2.518, 1.452, 5.92], [-1.259, 2.182, 6.414], [2.514, 4.359, 6.42], [2.521, -0.004, 6.419], [1.262, 2.186, 6.418], [2.513, 0.002, 7.991], [0.008, 0.004, 7.994], [1.263, 2.172, 7.991], [3.781, 2.179, 8.004], [1.262, 0.724, 8.472], [0.003, 2.903, 8.5], [3.778, 0.725, 8.499], [2.524, 2.906, 8.499], [1.268, 3.636, 10.343], [-1.253, 2.181, 10.384], [1.266, 0.728, 10.456], [-2.079, 3.633, 12.557], [0.411, 2.17, 12.557], [2.937, 0.747, 12.559], [1.259, 3.642, 14.74], [-1.26, 2.188, 14.716], [1.258, 0.729, 14.707], [-0.393, 0.779, 16.892], [2.126, 2.136, 16.892], [-0.476, 3.635, 16.894], [1.255, 3.638, 19.042], [1.258, 0.734, 19.069], [-1.262, 2.181, 19.082]]}, "structure_relaxed_in_r2scan": {"lattice_angstrom": [[5.035, 0.0, 0.0], [-2.518, 4.361, 0.0], [1.258, -2.173, 35.875]], "species": ["Al", "Al", "Al", "Al", "Mo", "Al", "C", "C", "C", "C", "C", "C", "C", "C", "C", "C", "C", "C", "C", "C", "C", "C", "C", "C", "C", "C", "C", "C", "C", "C", "C", "C", "C", "C", "C", "C", "C", "C", "C", "C", "C", "C", "C", "C", "C", "C", "C", "C", "C", "C", "C", "C", "C", "C", "C", "C", "C", "C", "C", "C", "C", "C", "C", "C", "C", "C", "C", "C", "C", "C", "C", "C", "C", "C", "C", "C", "C", "C", "C", "C", "C", "C", "C", "C", "C", "C", "Al", "Mo", "Al", "Al", "Al", "Al", "Al", "Al", "Mo", "Al", "Al", "Al", "Al", "Al", "Mo"], "cartesian_positions_angstrom": [[-0.851, 1.435, -14.583], [-0.852, 4.382, -14.582], [1.703, 2.908, -14.584], [2.516, 4.364, -12.48], [0.001, 2.909, -12.498], [2.516, 1.456, -12.316], [-0.0, 4.364, -10.544], [1.261, 2.181, -10.543], [3.776, 2.182, -10.541], [2.515, 4.365, -10.5], [0.002, 2.908, -10.05], [2.516, 2.914, -10.042], [1.256, 0.724, -10.048], [3.778, 0.724, -10.042], [2.519, 2.904, -8.476], [3.773, 0.73, -8.478], [1.262, 0.73, -8.48], [0.002, 2.906, -8.47], [1.259, 3.636, -7.969], [-1.262, 3.636, -7.973], [-0.001, 1.452, -7.972], [2.519, 1.455, -7.965], [1.262, 3.632, -6.423], [-1.261, 3.632, -6.424], [2.518, 1.453, -6.42], [-0.0, 1.451, -6.423], [1.26, 2.179, -5.907], [-2.517, 4.359, -5.91], [2.519, -0.001, -5.911], [-1.259, 2.18, -5.913], [1.258, 2.181, -4.366], [5.038, -0.001, -4.37], [2.52, 0.001, -4.367], [-1.256, 2.179, -4.365], [1.261, 0.73, -3.85], [0.003, 2.908, -3.853], [3.777, 0.728, -3.854], [2.517, 2.906, -3.859], [1.259, 0.727, -2.313], [0.0, 2.907, -2.313], [3.777, 0.727, -2.313], [2.518, 2.907, -2.313], [2.518, 1.454, -1.799], [1.259, 3.634, -1.799], [0.0, 1.454, -1.799], [-1.259, 3.634, -1.799], [2.518, 1.454, -0.257], [1.259, 3.634, -0.257], [0.0, 1.454, -0.257], [-1.259, 3.634, -0.257], [-1.259, 2.18, 0.257], [-2.518, 4.361, 0.257], [1.259, 2.18, 0.257], [0.0, 4.361, 0.257], [-1.259, 2.18, 1.799], [-2.518, 4.361, 1.799], [1.259, 2.18, 1.799], [0.0, 4.361, 1.799], [0.0, 2.907, 2.313], [1.259, 0.727, 2.313], [2.518, 2.907, 2.313], [3.777, 0.727, 2.313], [0.002, 2.908, 3.858], [1.258, 0.727, 3.859], [2.52, 2.909, 3.853], [3.78, 0.726, 3.853], [-1.258, 3.633, 4.365], [-0.0, 1.455, 4.368], [1.261, 3.635, 4.367], [2.52, 1.454, 4.369], [1.261, 3.635, 5.909], [-0.0, 1.455, 5.914], [-1.259, 3.634, 5.914], [2.521, 1.454, 5.916], [-1.256, 2.18, 6.419], [2.515, 4.36, 6.421], [2.524, -0.003, 6.419], [1.261, 2.185, 6.419], [2.51, 0.002, 7.988], [0.007, 0.007, 7.987], [1.26, 2.175, 7.99], [3.778, 2.183, 7.995], [1.257, 0.728, 8.448], [0.002, 2.907, 8.488], [3.776, 0.727, 8.486], [2.518, 2.913, 8.487], [1.262, 3.638, 10.263], [-1.26, 2.184, 10.443], [1.261, 0.729, 10.427], [-2.11, 3.66, 12.53], [0.444, 2.183, 12.528], [2.926, 0.711, 12.53], [1.258, 3.636, 14.706], [-1.264, 2.186, 14.724], [1.254, 0.735, 14.73], [-0.41, 0.751, 16.911], [2.108, 2.156, 16.912], [-0.453, 3.635, 16.91], [1.255, 3.64, 19.116], [1.26, 0.731, 19.098], [-1.255, 2.186, 19.093]]}}], "notes_on_the_results": {"notes": ["the search could add or remove atoms at the chemical potentials given, as if from a reservoir, and the interface energy includes what that gained; had the two crystals been their only source, with pure elements left over, the same cells would give 2.85 J/m², or less if those elements reacted in turn"]}, "run_times": ["structure search with the learned potential PET-MAD (101 atoms): 703 s on 16 vCPUs (AMD EPYC).", "r²SCAN relaxation in our DFT code (101 atoms): 412 s on 16 vCPUs (Intel Xeon).", "r²SCAN single point in our DFT code (101 atoms): 350 s on 16 vCPUs (Intel Xeon)."]}